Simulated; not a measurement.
{"formula": "AlN", "space_group": "P6_3mc", "property": "dielectric response", "method": {"name": "r²SCAN perturbation theory, at 0 K", "program": "dft", "known_error": "In our tests against measurements, in r²SCAN, electronic permittivities of main-group and closed-shell compounds were typically 4% too high (65 crystals), and static ones under 20 were 4% off (85, mostly measured at room temperature)."}, "notes": ["The indices and the reflectance, at normal incidence, hold well below the gap and above the vibrations, and the polarisability is by Clausius and Mossotti's relation. A single permittivity is a mean over directions, and the single index and the reflectance follow from the mean electronic permittivity. The principal indices are listed lowest first, and the birefringence is their spread.", "Tensors have x along a and y in the plane of a and b, and a Born tensor is that of the atom at its site's listed position, with a row for each direction of the field. An element's sites are numbered in the structure's order.", "The listed frequencies are harmonic, at Γ and transverse, with each degenerate set given once. Stability away from Γ wasn't calculated.", "The static permittivity is for a cell that keeps its shape, so it leaves out any part from a piezoelectric strain.", "The remaining notes are on the crystal's structure and ground state.", "A crystal with this formula and space group has been made, but this one began from another, predicted structure, and needn't have the same arrangement of atoms.", "The gap in r²SCAN is typically 20 to 30% too narrow, by our tests."], "values": {"static_permittivity": 8.09, "electronic_permittivity": 4.24, "ionic_permittivity": 3.86, "refractive_index": 2.06, "principal_refractive_indices": [2.051, 2.051, 2.075], "birefringence": 0.024, "reflectance_below_the_gap": 0.12, "electronic_polarisability_Å3_per_formula_unit": 2.58, "static_permittivity_tensor": [[7.88, 0, 0], [0, 7.88, 0], [0, 0, 8.52]], "electronic_permittivity_tensor": [[4.21, 0, 0], [0, 4.21, 0], [0, 0, 4.31]], "born_charges_e": [{"site": "Al1", "mean": 2.59, "tensor": [[2.52, 0, 0], [0, 2.52, 0], [0, 0, 2.71]]}, {"site": "Al2", "mean": 2.53, "tensor": [[2.55, 0, 0], [0, 2.55, 0], [0, 0, 2.5]]}, {"site": "N1", "mean": -2.56, "tensor": [[-2.53, 0, 0], [0, -2.53, 0], [0, 0, -2.63]]}, {"site": "N2", "mean": -2.56, "tensor": [[-2.55, 0, 0], [0, -2.55, 0], [0, 0, -2.59]]}], "infrared_active_frequencies_cm-1": [243, 573, 647, 657, 670, 742], "permittivity_that_each_adds": [0.0, 0.09, 1.31, 0.05, 2.4, 0.0], "other_optical_frequencies_cm-1": [172, 180, 360, 371, 660, 667, 843, 853], "highest_polar_longitudinal_frequency_cm-1": 917}, "measured": ["Measured on AlN (zinc blende, F-43m): electronic permittivity 4.2.", "Measured on AlN (F-43m): highest zone-centre phonon 646 cm⁻¹ (film, infrared spectroscopic ellipsometry).", "Measured on AlN (wurtzite, P63mc): refractive index 2.1 (at 555 nm, 300 K).", "Measured on AlN (wurtzite, P63mc): refractive index 2.15 (300 K, infrared).", "Measured on AlN (4-layer polytype, P63mc): static permittivity 8.3 (crystalline ALD film on 4H-SiC, Al/N = 1.2 by XPS, MIS capacitor).", "Measured on AlN (wurtzite, P63mc): zone-centre LO phonon 895 cm⁻¹ (298 K, E1, Raman scattering).", "Measured on AlN (wurtzite, P63mc): zone-centre LO phonon 893 cm⁻¹ (A1)."], "structure": {"cell": {"a": 3.097, "c": 10.034}, "sites": [["Al", "2a", 0, 0, 0], ["Al", "2b", "1/3", "2/3", 0.2489], ["N", "2a", 0, 0, 0.3105], ["N", "2b", "1/3", "2/3", 0.0605]], "relaxed_in": "r²SCAN", "starting_structure": "a calculated one from the Open Quantum Materials Database"}, "ground_state": {"method": "r²SCAN", "program": "dft", "energy_above_hull_meV_per_atom": 13, "magnetic_order": "none"}, "notes_on_the_results": {"notes": ["Of the 3.86 that the ions add to the mean permittivity, 2.40 comes from the vibration at 670 cm⁻¹ (kinetic energy 66% N and 34% Al) and 1.31 from that at 647 cm⁻¹ (63% N and 37% Al). The polar vibrations' mean frequency, weighted by what each adds and taken over inverse squares, is 662 cm⁻¹.", "The lowest optical vibration's kinetic energy is 69% Al and 31% N, and the highest one's 70% N and 30% Al.", "The remaining notes are on the crystal's structure and ground state.", "The crystal lies 13 meV per atom above another structure of this formula, a measured one (COD 9008860) in space group P6_3mc too but with its atoms arranged differently."]}, "run_times": {"this_property": ["r²SCAN DFPT Γ-point phonons, permittivity and Born charges with their ground state (8 atoms, 192 k-points, 192-point k-mesh for the density and further k-points of its own for the field's response): 11 s on 16 vCPUs (AMD EPYC)."]}}